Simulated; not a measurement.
{"formula": "LiC3O3N3H3Cl", "space_group": "R3m", "property": "orbital make-up of the electronic states", "method": {"name": "r²SCAN+rVV10, with Löwdin's projections of the states", "program": "our DFT code", "known_error": "In our tests on 61 crystals, our DFT code and VASP agreed within 0.05 eV on a centre and 1 point on a share nine times in ten, but another choice of orbitals often changes a share by 10 to 60% of itself, and typically moves a centre by 0.1 eV, or by 0.3 for an early metal's d and 0.7 for a metal's p."}, "notes": ["Our DFT code projects the states on free atoms' orbitals, made orthogonal by Löwdin's method, and our own script averages over energy, so counts and shares are approximate.", "A shell's centre is the mean energy of the middle 80% of its filled states, over all its element's atoms, and its marks are the means around their 10% and 90% points. Its count includes its share of the bonds, so a formally empty shell has one too.", "Energies are from the valence-band top, and states are counted down to −12 eV. A shell may have gaps between its marks, so its centre is a mean and needn't be a level. Weight in a distant band can pull a mark far out, and the centre too.", "The shares of the highest filled and the lowest empty state are means over any states that are degenerate with them. Those within 0.3 eV can differ, since a flatter band nearby can outweigh that state.", "The rest of the states lies in shells that aren't named, such as most elements' outer s, or in no orbital, as between the atoms. Most metals' empty p shells aren't projected on, so their neighbours' counts and shares take in part of that weight.", "The remaining notes are on the crystal's structure and ground state.", "The gap in r²SCAN+rVV10 is typically 20 to 30% too narrow, by our tests."], "caution": "Some of these results are doubtful; see the notes after them.", "values": {"filled_shells": {"C 2p": {"electrons_per_atom": 1.8, "centre_eV": -6.53, "lower_mark_eV": -10.8, "upper_mark_eV": -4.2}, "O 2p": {"electrons_per_atom": 4.7, "centre_eV": -2.71, "lower_mark_eV": -6.1, "upper_mark_eV": -0.3}, "N 2p": {"electrons_per_atom": 3.9, "centre_eV": -5.65, "lower_mark_eV": -11.0, "upper_mark_eV": -0.6}, "H 1s": {"electrons_per_atom": 0.5, "centre_eV": -7.09, "lower_mark_eV": -9.8, "upper_mark_eV": -4.6}, "Cl 3p": {"electrons_per_atom": 5.7, "centre_eV": -0.39, "lower_mark_eV": -1.2, "upper_mark_eV": -0.1}}, "shares_within_0.3_eV_of_the_valence_band_top_percent": {"Cl 3p": 52, "O 2p": 33, "N 2p": 13, "the rest": 1}, "shares_within_0.3_eV_of_the_conduction_band_bottom_percent": {"C 2p": 54, "O 2p": 25, "N 2p": 14, "the rest": 6}, "shares_of_the_highest_filled_state_percent": {"O 2p": 89, "N 2p": 10, "the rest": 1}, "shares_of_the_lowest_empty_state_percent": {"C 2p": 52, "O 2p": 24, "N 2p": 14, "the rest": 10}}, "structure": {"cell": {"a": 7.701, "c": 9.199}, "sites": [["Li", "3a", 0, 0, 0], ["C", "9b", 0.105, 0.895, 0.6066], ["O", "9b", 0.1966, 0.8034, 0.606], ["N", "9b", 0.2333, 0.7667, 0.2733], ["H", "9b", 0.1559, 0.8441, 0.2709], ["Cl", "3a", 0, 0, 0.2577]], "relaxed_in": "r²SCAN+rVV10", "starting_structure": "a measured one from the Crystallography Open Database"}, "ground_state": {"method": "r²SCAN+rVV10", "program": "our DFT code", "energy_above_hull_meV_per_atom": 0, "magnetic_order": "none"}, "notes_on_the_results": {"notes": ["What a shell has below the lowest energy that is counted, as in the 2s bands of N, O and F, is left out, so its count can be short. That limit may run through a band here, so the marks and centres of C 2p and N 2p may depend on it."]}, "run_times": {"this_property": ["Our DFT code, r²SCAN+rVV10 single point with density of states (14 atoms, 5×5×5 k-mesh, 11×11×11 k-mesh for the density of states): 16 s on 16 vCPUs (AMD EPYC)."]}}